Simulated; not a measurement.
{"formula": "CuInO2", "space_group": "R-3m", "property": "phonon spectrum", "method": {"name": "harmonic phonons by finite displacements in r²SCAN", "program": "The DFT code for the forces and phonopy 4.13 for the interpolation, with our own scripts for the force constants and sums", "known_error": "In our tests of r²SCAN on insulators without moments, the highest optical frequency at Γ, without any longitudinal shift, was typically 1.3% from the measured one (91 crystals) and the entropy at 298 K 1.2% (62), with nine in ten within about 6 and 4%, but one soft polar mode was 30% too low."}, "notes": ["The force constants are from frozen waves at 8 distinct wavevectors, on a superlattice that is at least 13 Å across.", "The LO–TO splitting is from Born charges and ε∞ found by perturbation theory with r²SCAN.", "The optical frequencies at Γ are without the shift of the longitudinal modes.", "The sums over the modes are given whether or not the crystal survives to each temperature, and leave out anharmonicity and thermal expansion.", "An instability between the calculated wavevectors could be missed, as could a weak one to a uniform strain.", "The Debye temperature is that of a Debye spectrum with the same mean frequency, and can lie far from the usual one, which rests on the sound waves.", "The dispersion's lines are in the reciprocal axes of the conventional cell, and run from Γ up to the wave that doubles the primitive cell. A point with * is interpolated, which is least sure for the lowest branches, and can make a real mode imaginary. At ζ = 0 the longitudinal modes have their shift for that direction.", "Wavevectors q are in the reciprocal axes of the conventional cell.", "The remaining notes are on the crystal's structure and ground state.", "r²SCAN binds monovalent Cu in oxides too weakly against divalent Cu and the metal, by about 0.1 eV for each Cu atom in our test against measurement. So it makes Cu₂O unstable against CuO and Cu, though the real one is stable.", "r²SCAN puts Cu's and Ag's filled d levels too high, so such a compound's gap is typically 0.8 to 1.5 eV too narrow, and can close."], "structure": {"cell": {"a": 3.307, "c": 17.318}, "sites": [["Cu", "3a", 0, 0, 0], ["In", "3b", 0, 0, 0.5], ["O", "6c", 0, 0, 0.1056]], "relaxed_in": "r²SCAN", "starting_structure": "a measured one from the Crystallography Open Database"}, "values": {"has_imaginary_modes": false, "highest_frequency_cm-1": 723, "optical_frequencies_at_gamma_cm-1": [128, 128, 272, 346, 346, 379, 379, 616, 671], "highest_longitudinal_frequency_at_gamma_cm-1": 715, "frequencies_at_zone_boundary_cm-1": {"q = (0, 0, 3/2)": [38, 38, 106, 106, 174, 226, 353, 353, 376, 376, 663, 723], "q = (0, 1/2, 1)": [47, 95, 113, 142, 181, 288, 320, 430, 442, 457, 592, 660], "q = (1/2, 0, 1/2)": [80, 93, 104, 130, 201, 262, 358, 410, 418, 476, 618, 633]}, "dispersion_cm-1": {"(ζ, 0, 0)": {"ζ = 0": [0, 0, 0, 128, 130, 272, 346, 346, 379, 486, 616, 671], "ζ = 3/8*": [76, 87, 90, 132, 207, 247, 344, 413, 416, 480, 623, 632], "ζ = 3/4": [80, 88, 108, 128, 173, 238, 354, 393, 395, 461, 601, 684], "ζ = 9/8*": [57, 74, 113, 116, 137, 246, 336, 385, 393, 407, 633, 705], "ζ = 3/2": [47, 95, 113, 142, 181, 288, 320, 430, 442, 457, 592, 660]}, "(ζ, ζ, 0)": {"ζ = 0": [0, 0, 0, 128, 130, 272, 346, 346, 379, 486, 616, 671], "ζ = 1/6*": [62, 84, 90, 138, 196, 232, 366, 373, 419, 485, 621, 640], "ζ = 1/4": [76, 85, 100, 162, 217, 232, 386, 392, 424, 478, 619, 631], "ζ = 1/3*": [66, 89, 110, 170, 218, 242, 393, 404, 422, 474, 603, 644], "ζ = 1/2": [47, 95, 113, 142, 181, 288, 320, 430, 442, 457, 592, 660]}, "(0, 0, ζ)": {"ζ = 0": [0, 0, 0, 128, 128, 288, 346, 346, 379, 379, 671, 715], "ζ = 3/8*": [12, 12, 53, 125, 125, 283, 347, 347, 379, 379, 670, 716], "ζ = 3/4*": [24, 24, 104, 118, 118, 267, 350, 350, 377, 377, 667, 719], "ζ = 9/8*": [34, 34, 110, 110, 149, 244, 352, 352, 376, 376, 664, 722], "ζ = 3/2": [38, 38, 106, 106, 174, 226, 353, 353, 376, 376, 663, 723]}}, "density_of_states": {"bin_width_cm-1": 40, "percent_of_modes": [1, 9, 15, 9, 6, 4, 6, 0, 6, 8, 12, 7, 1, 0, 3, 6, 6, 1, 0]}, "mean_frequency_cm-1": 311, "mean_frequency_by_element_cm-1": {"Cu": 160, "In": 172, "O": 457}, "debye_temperature_of_the_mean_frequency_K": 598, "widest_gap_cm-1": 101, "branch_groups": [{"branches": 6, "range_cm-1": [0, 288], "kinetic_energy_percent": {"In": 46, "Cu": 46}}, {"branches": 4, "range_cm-1": [320, 487], "kinetic_energy_percent": {"O": 94}}, {"branches": 2, "range_cm-1": [588, 723], "kinetic_energy_percent": {"O": 90}}], "zero_point_energy_meV_per_atom": 57.9, "vibrational_free_energy_meV_per_atom": {"50 K": 58, "100 K": 55, "200 K": 42, "298 K": 22, "600 K": -79, "1000 K": -270}, "vibrational_entropy_J_per_K_mol_atoms": {"50 K": 2.5, "100 K": 7.5, "200 K": 16.6, "298 K": 23.9, "600 K": 39.3, "1000 K": 51.6}, "isochoric_heat_capacity_J_per_K_mol_atoms": {"50 K": 4.9, "100 K": 9.8, "200 K": 16.5, "298 K": 20.0, "600 K": 23.4, "1000 K": 24.4}, "isochoric_specific_heat_at_298_K_J_per_g_K": 0.38, "mean_on_site_force_constant_N_per_m": {"Cu": 174, "In": 262, "O": 215}, "rms_displacement_along_one_axis_at_298_K_Å": {"Cu": 0.113, "In": 0.075, "O": 0.081}, "rms_displacement_along_one_axis_at_0_K_Å": {"Cu": 0.05, "In": 0.034, "O": 0.053}, "rms_displacement_by_axis_at_298_K_Å": {"Cu": {"c": 0.07, "perpendicular to c": 0.129}, "In": {"c": 0.09, "perpendicular to c": 0.067}, "O": {"c": 0.074, "perpendicular to c": 0.085}}}, "measured": ["The measured highest Raman-active phonon that isn't an LO mode is 678 cm⁻¹, by Raman scattering (quoted by Garg and Rao, Crystals, 2018).", "A measured frequency includes anharmonicity, which a harmonic one leaves out, and a mode that the measurement doesn't see can lie higher."], "ground_state": {"method": "r²SCAN", "program": "dft", "energy_above_hull_meV_per_atom": 21, "magnetic_order": "none"}, "notes_on_the_results": {"notes": ["The zone's boundary is listed only where a wave doubles the cell. The softest mode there has 80% of its kinetic energy on In and 20% on O, and moves the atoms mostly perpendicular to c."]}, "run_times": {"this_property": ["r²SCAN single point (4 atoms, 1,600 k-points): 8 s on 4 vCPUs (AMD EPYC).", "r²SCAN single point, 33 runs: from 12 s (4 atoms, 1,600 k-points) to 64 s (16 atoms, 400 k-points) on 16 vCPUs, summing to 15 min.", "r²SCAN DFPT permittivity and Born charges with their ground state (4 atoms, 500 k-points, further k-points of its own for the field's response): 21 s on 4 vCPUs (AMD EPYC).", "phonopy, phonon spectrum and thermal properties from given force constants (4 atoms): 2 s on 4 vCPUs (AMD EPYC).", "phonopy, phonon density of states from given force constants (4 atoms): 1 s on 4 vCPUs (AMD EPYC).", "phonopy, phonon dispersion from given force constants (4 atoms): 2 s on 4 vCPUs (AMD EPYC).", "Together these used 4.1 vCPU-hours."]}}